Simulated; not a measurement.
{"fragment": "CH2C(CH2)NH", "formula": "C3H5N", "face": "NiSi(010)", "about": "Part of a network of reactions for the thermal atomic layer deposition of NiSi on itself. The slab was cut from the crystal at rev-vdW-DF2's lattice (a = 5.156, b = 3.364, c = 5.600 Å), and is 6.7 Å thick, with its lowest 40% of atoms held and Ni and Si outermost. In rev-vdW-DF2 its surface energy is 16% above that of the lowest face that was tried, (111), at chemical potentials midway between those of the film's equilibria with its two neighbouring solids. In rev-vdW-DF2's tests of this slab with Cl, CO and an adatom, a finer k-mesh than the energies' moved an energy of adsorption by up to 0.01 eV (0.9%), a wider cell (where the site was the same) by 0.05 eV (3.9%), and more held layers by 0.03 eV (2.3%), where the percentages are of those energies' mean size. Large adsorbates in the wide cell also shift the top atoms sideways, by up to 0.5 Å, which those tests don't cover. ", "method": "Plane-wave PAW DFT. rev-vdW-DF2 made the structures and vibrations, from starts that learned potentials proposed, and r²SCAN+rVV10, optB88-vdW and RPBE are single points on those structures. optB88-vdW is close kin to rev-vdW-DF2, so their agreement shows little, and RPBE has no dispersion, so it binds large fragments too weakly. A star marks what is adsorbed. Each fragment is alone in its cell on a clean face, where a film that grows is crowded and rough. Energies are electronic, with no zero-point energy unless they say so. The slab is Ni40Si40, with its lowest 32 atoms held, in a cell of 1.16 nm² by 22.5 Å, with a dipole correction. Its k-mesh is 2×2 shifted for structures and 3×3 shifted for energies, which are extrapolated from a Gaussian smearing of 0.2 eV. Each energy had a search for lower electronic states. rev-vdW-DF2's also tested for a magnet, and the other methods have spin only where it found one. Free molecules and solids were relaxed in rev-vdW-DF2 too, in cells and meshes of their own, and each method has one cutoff for them and the slab. Atoms count as bonded within 1.22 times the sum of their covalent radii plus 0.1 Å, and hollows of different stacking aren't told apart. Wavenumbers are with the slab held still, so by the reduced mass the stretch of a bond to one of its atoms is too low, by up to about half where that atom is much the lighter.", "search": "The learned potential PET-MAD relaxed 112 starts, which were made by docking it at random sites. It then tried 64 changes to the lowest. Another learned potential relaxed 144 more starts. DFT relaxed 5 of the proposed structures.", "known_errors": ["Against 9 binding energies of H, O and small molecules on Ru, Rh and Ir, derived from measurements, the mean absolute error was 0.33 eV (29% of the mean size) in rev-vdW-DF2, 0.49 (43%) in r²SCAN+rVV10, 0.33 (29%) in optB88-vdW and 0.29 (25%) in RPBE. In rev-vdW-DF2, all of them were too strong. RPBE's error is mostly that of NH₃ and two alkanes, which it binds too weakly or not at all. In rev-vdW-DF2, 7 differences between them of over 0.2 eV (0.61 on average) were 25% off, and 100% had the right sign. So rev-vdW-DF2 missed our pass mark (0.2 eV and 25%, with differences under 50% off and 85% right in sign). Trends between faces are barely tested. No measured case had a halogen, a precursor or a large ligand, or was on Mo or a compound.", "A random 75 early fragments were searched again, about three times as hard and from another seed. In rev-vdW-DF2 that found a state over 0.1 eV lower (3% of a mean formation energy) in 6 of them, by at most 0.8 eV. The larger ones among them had had about 50 to 65 starts on PET-MAD, where later ones have 112."], "first_starts_that_became_something_else_on_PET-MAD": {"cyclo[C(NH)CH2CH2]*": 1}, "formation_energy_eV": {"reaction": "3 CH4(g) + NH3(g) → CH2C(CH2)NH* + 5 H2(g)", "rev-vdW-DF2": 1.68, "r²SCAN+rVV10": 1.75, "optB88-vdW": 1.65, "RPBE": 3.16, "range": "1.51 eV, 73% of their mean size (0.10 eV without RPBE)", "signs": "agree"}, "in_rev-vdW-DF2": {"bonded": "C to 1 Si; C to 1 Ni; N to 1 Si", "bonds_to_the_slab_Å": {"C1–Si(s)": [1.92], "C5–Ni(s)": [2.19], "N8–Si(s)": [1.81]}, "own_bonds_Å": {"C1–H2": 1.1, "C1–H3": 1.1, "C1–C4": 1.49, "C4–C5": 1.4, "C5–H6": 1.09, "C5–H7": 1.09, "C4–N8": 1.37, "N8–H9": 1.03}, "bader_charge_e": -1.27, "bader_charges_e": {"C1": -0.62, "H2": 0.04, "H3": 0.03, "C4": 0.4, "C5": -0.14, "H6": 0.03, "H7": 0.04, "N8": -1.42, "H9": 0.36}, "work_function_eV": {"clean": 5.01, "with_it": 4.57}, "d_band_centre_of_the_bonded_atoms_when_clean_eV": -1.77, "largest_move_of_a_slab_atom_Å": 0.28, "poses_and_their_eV_above_it_on_the_structures_mesh": [["C to 1 Si; C to 1 Ni; N to 1 Si", 0.0], ["C to 1 Si; C to 1 Ni; N to 1 Si", 0.05], ["C to 1 Ni; C to 1 Si; N to 1 Si", 0.11], ["C to 1 Si (×2); N to 1 Ni", 0.2], ["C to 1 Si (×2); N to 1 Ni", 0.23]], "structure_Å": "C1 0.00 0.00 1.77; H2 0.53 -0.68 2.46; H3 -1.09 -0.14 1.86; C4 0.41 1.42 1.96; C5 1.73 1.76 2.24; H6 1.97 2.80 2.48; H7 2.37 1.01 2.71; N8 -0.55 2.36 1.68; H9 -0.25 3.31 1.94; Si(s) 0.70 -0.20 0.00; Ni(s) 2.26 1.55 0.13; Si(s) -1.43 2.41 0.09"}, "run_times": ["a search for a fragment's poses with the learned potential PET-MAD (89 atoms): 495 s on 16 vCPUs (AMD EPYC).", "relaxations with a learned potential, and not DFT (89 atoms): 23 s on one shared H100.", "rev-vdW-DF2 relaxation of a slab, 6 runs (80 to 89 atoms): 40 to 148 s each on 16 vCPUs (AMD EPYC, Intel Xeon).", "rev-vdW-DF2 single point on a slab, with a search for lower electronic states, 3 runs (80 to 89 atoms): 25 to 296 s each on 16 vCPUs (AMD EPYC, Intel Xeon).", "r²SCAN+rVV10 single point on a slab, with a search for lower electronic states, 2 runs (80 to 89 atoms): 186 to 243 s each on 16 vCPUs (AMD EPYC, Intel Xeon).", "optB88-vdW single point on a slab, with a search for lower electronic states, 2 runs (80 to 89 atoms): 48 to 51 s each on 16 vCPUs (AMD EPYC, Intel Xeon).", "RPBE single point on a slab, with a search for lower electronic states, 2 runs (80 to 89 atoms): 28 to 40 s each on 16 vCPUs (AMD EPYC).", "rev-vdW-DF2 force constants of an adsorbate by finite differences in the DFT code, 2 runs (89 atoms): 542 to 1,012 s each on 16 vCPUs (AMD EPYC, Intel Xeon)."]}